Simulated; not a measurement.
{"formula": "Ni2In3", "space_group": "P-3m1", "property": "thermal expansion", "method": {"name": "the quasi-harmonic approximation to first order (Grüneisen's relation), by finite displacements in r²SCAN", "program": "The DFT code for the forces and stresses, with our own scripts for the phonons and their sums", "known_error": "In our test of r²SCAN on 24 metals, mostly elements, the mean coefficient near 300 K was typically 10% from the measured one, and nine in ten were within 27%, while along an axis r²SCAN and PBEsol differed by up to 7 × 10⁻⁶/K in seven metals, and by 17 in a layered one."}, "notes": ["The phonons are frozen waves at 2 special wavevectors, in supercells of up to 20 atoms, with the crystal pulled and pushed by up to 0.8%.", "The modes and the stiffness are kept as at 0 K, so above 300 K a real crystal's coefficient usually rises further than these do.", "The full quasi-harmonic approximation, which lets the crystal soften as it swells, is no surer than the first order. Here the full approximation takes each frequency as a straight line in the strain. In our test on seven cubic crystals, a fifth to a third of its rise over the first-order value came from that simplification.", "In our test, a finer set of wavevectors typically moved the Grüneisen parameter of a group of modes by under 0.1, but by up to 0.4, and its mean frequency by up to 6%.", "The listed modes are at the volume of 0 K, and their Grüneisen parameters are for pressure from all sides. A single mode's is less sure than a group's, above all at a low frequency.", "In a metal the axes are much less sure than their mean.", "Left out are defects, melting and other changes of phase, and any anharmonicity beyond the modes' shift with strain.", "A mean coefficient is over the directions, and at one temperature unless a range is named. The bulk moduli are Reuss's bound. Those at 0 and 300 K are the static lattice's at those temperatures' volumes, so they have only the softening that comes from swelling. The modes are grouped by frequency, and their Grüneisen parameters are weighted by heat capacity. Those, the thermal pressures and any compliances are at the volume of 0 K with zero-point motion, and the mean coefficient is the thermal pressure over three times the modulus there.", "Wavevectors q are in the reciprocal axes of the conventional cell."], "caution": "Some of these results are doubtful; see the notes after them.", "structure": {"cell": {"a": 4.384, "c": 5.286}, "sites": [["Ni", "2d", "1/3", "2/3", 0.1414], ["In", "1a", 0, 0, 0], ["In", "2d", "1/3", "2/3", 0.6466]], "relaxed_in": "r²SCAN", "starting_structure": "a measured one from the Crystallography Open Database"}, "values": {"mean_linear_expansion_at_300_K_1e-6_per_K": 14.4, "expansion_by_axis_at_300_K_1e-6_per_K": {"a": 16.2, "b": 16.2, "c": 10.7}, "thermal_pressure_by_axis_at_300_K_MPa_per_K": {"a": 4.7, "b": 4.7, "c": 4.3}, "compliances_at_0_K_per_TPa": {"S11 + S12": 4.78, "S13": -1.43, "S33": 5.53}, "mean_linear_expansion_by_temperature_1e-6_per_K": {"100 K": 10.6, "200 K": 13.6, "300 K": 14.4, "400 K": 14.6, "500 K": 14.8, "700 K": 14.9, "1000 K": 15.1, "1300 K": null}, "mean_linear_expansion_from_300_to_1000_K_1e-6_per_K": 14.9, "fully_quasi_harmonic_expansion_at_300_K_1e-6_per_K": 15.7, "electrons_part_of_expansion_1e-6_per_K": 0.1, "mean_gruneisen_parameter_at_300_K": 2.02, "mean_frequency_by_third_of_the_modes_cm-1": {"lowest": 79, "middle": 138, "highest": 191}, "gruneisen_parameter_by_third_of_the_modes": {"lowest": 1.8, "middle": 2.0, "highest": 2.2}, "part_of_mean_expansion_by_third_of_the_modes_1e-6_per_K": {"lowest": 4.4, "middle": 4.7, "highest": 5.1}, "thermal_pressure_at_300_K_MPa_per_K": 4.6, "zero_point_swelling_percent_of_volume": 0.45, "volume_at_300_K_Å3_per_atom": 17.84, "density_at_300_K_g_per_cm3": 8.6, "static_bulk_modulus_GPa": 109, "bulk_modulus_at_0_K_GPa": 107, "bulk_modulus_at_300_K_GPa": 102, "heat_capacity_at_constant_pressure_at_300_K_J_per_K_mol_atoms": 24.8, "specific_heat_at_300_K_J_per_g_K": 0.269, "electrons_part_of_heat_capacity_J_per_K_mol_atoms": 0.2, "calculated_wavevectors": [{"at": "q = (0, 0, 1/4)", "percent_of_zone": 25.0, "modes_as_cm-1_and_gruneisen_parameter": [[39, 1.5], [39, 1.5], [70, 1.8], [93, 2.0], [93, 2.0], [120, 1.5], [131, 2.2], [131, 2.2], [142, 2.0], [158, 2.8], [158, 2.8], [196, 2.28], [196, 2.28], [197, 2.07], [204, 1.87]]}, {"at": "q = (1/2, 0, 1/4)", "percent_of_zone": 75.0, "modes_as_cm-1_and_gruneisen_parameter": [[69, 1.3], [70, 1.8], [81, 2.5], [93, 2.0], [102, 1.8], [120, 1.5], [129, 1.7], [140, 1.7], [149, 2.9], [152, 2.1], [166, 2.4], [172, 2.27], [201, 2.03], [207, 2.37], [210, 2.12]]}]}, "measured": ["Measured: volume 17.65 Å³/atom (diffraction)."], "ground_state": {"method": "r²SCAN", "program": "dft", "energy_above_hull_meV_per_atom": 0, "magnetic_order": "none"}, "notes_on_the_results": {"notes": ["The wavevectors were chosen by the learned potentials PET-OMAD and PET-MAD, which give 15.3 and 16.0 × 10⁻⁶/K for the mean coefficient at 300 K, on structures that the potentials relaxed and DFT didn't. In our tests such a set typically missed a denser one's mean coefficient by 1%, and one time in ten by 4%, and an axis by three times as much.", "By 1300 K its length along an axis has changed by over 1.7%, beyond which this first-order theory isn't trusted. At face value, and if the crystal stays solid, its mean coefficient is 15.2 × 10⁻⁶/K at 1300 K, which isn't counted as a result.", "No mode at these wavevectors has a negative Grüneisen parameter.", "In DFT the crystal has no imaginary mode at the wavevectors that were calculated for these numbers, near the volume that zero-point motion gives it. The electrons are smeared by 0.25 eV, which can hide an instability that comes from states near the Fermi level. The crystal is stable throughout the zone in the learned potentials PET-OMAD, PET-MAD and PET-OMat, on structures that the potentials relaxed and DFT didn't.", "A separate calculation of its harmonic spectrum, by frozen waves, found no imaginary mode at its own wavevectors."]}, "run_times": {"this_property": ["The learned potential PET-OMAD, relaxation, and quasi-harmonic phonons in supercells (5-atom unit cell): 71 s on 4 vCPUs (AMD EPYC).", "The learned potential PET-MAD, relaxation, and quasi-harmonic phonons in supercells (5-atom unit cell): 40 s on 4 vCPUs (AMD EPYC).", "The learned potential PET-OMat, relaxation, and quasi-harmonic phonons in supercells (5-atom unit cell): 67 s on 4 vCPUs (AMD EPYC).", "r²SCAN single point, 14 runs (5 atoms, 1,152 k-points): 22 to 36 s each on 4 vCPUs (Intel Xeon), summing to 6.5 min.", "r²SCAN single point, 32 runs (20 atoms, 96 k-points): 14 to 54 s each on 16 vCPUs, summing to 18 min.", "Together these used 5.4 vCPU-hours."]}}